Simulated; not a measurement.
{"formula": "HfNbZn4", "space_group": "F-43m", "property": "altermagnetism and spin splitting", "method": {"name": "r²SCAN", "program": "dft", "known_error": "Its classing of a given order agreed with a second analysis for all 137 antiferromagnets in our tests, so it is as sure as the calculated order and structure."}, "notes": ["In the calculated order, spins are opposed in half of the Nb–Nb pairs at 5.08 Å and in all at 7.18 Å. The real crystal's pattern can be another.", "The values leave out spin–orbit coupling.", "The remaining notes are on the crystal's structure and ground state.", "r²SCAN can give a metal moments that are too large, or that the real one lacks, and can choose the wrong order."], "caution": "The crystal's structure or ground state is in some doubt; see the notes after the results.", "structure": {"cell": {"a": 7.184}, "sites": [["Hf", "4a", 0, 0, 0], ["Nb", "4c", 0.25, 0.25, 0.25], ["Zn", "16e", 0.6246, 0.6246, 0.6246]], "relaxed_in": "r²SCAN", "starting_structure": "a calculated one from the Alexandria database"}, "values": {"is_altermagnet": false, "largest_spin_moment_within_a_sphere_μB": 0.88}, "ground_state": {"method": "r²SCAN", "program": "dft", "energy_above_hull_meV_per_atom": 13, "magnetic_order": "antiferromagnetic"}, "notes_on_the_results": {"notes": ["It isn't an altermagnet, since a translation takes one spin's atoms to the other's, which makes the two spins' bands the same at every k-point. None of the orders that were searched is one.", "The remaining notes are on the crystal's structure and ground state.", "In its magnetic order, a distortion strains the crystal by up to 0.9% and shifts atoms by up to 0.02 Å, which is averaged out in the structure that is given."]}}